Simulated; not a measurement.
{"formula": "BiGa2S4", "space_group": "P4/nnc", "property": "electric field gradients and quadrupole couplings", "method": {"name": "r²SCAN", "program": "dft", "known_error": "In our tests on 74 crystals, 83 quadrupole couplings of various elements lay typically 10% from the measured ones, and within 25% four times in five, though small ones can be far off."}, "notes": ["The gradients are for atoms at rest. Vzz is the tensor's principal value of largest size. A coupling is the size of eQVzz/h, for the isotope's tabulated quadrupole moment Q (Stone, IAEA, INDC(NDS)-0833, 2021, and for Bi arXiv:2503.19488). A site's number counts its element's sites in the structure's order. The gradients are calculated with harder PAW data than usual, which can change the gradients at elements other than Bi by about a tenth.", "Spin–orbit coupling is left out, which can move the gradients at and beside Bi. In our tests it moved some heavy elements' by next to nothing, and Bi's in Bi₂Se₃ by over half.", "The remaining notes are on the crystal's structure and ground state.", "Without spin–orbit coupling, the gap in r²SCAN of a compound of Pb, Bi or Po can be far wider than the real one, as it is in PbTe and Bi₂Te₃.", "With spin–orbit coupling a gap in r²SCAN is usually too narrow, so it needn't be nearer the real one than the gap without."], "values": {"sites": {"Bi": {"Vzz_1e21_V_per_m2": -99.9, "asymmetry": 0.0, "Vzz_axis": "along c (towards a neighbouring Bi)", "isotope": "209Bi", "quadrupole_coupling_size_MHz": 1019, "highest_NQR_line_MHz": 170}, "Ga1": {"Vzz_1e21_V_per_m2": -2.67, "asymmetry": 0.68, "isotope": "69Ga", "quadrupole_coupling_size_MHz": 11.0, "highest_NQR_line_MHz": 5.93}, "Ga2": {"Vzz_1e21_V_per_m2": -2.71, "asymmetry": 0.0, "isotope": "69Ga", "quadrupole_coupling_size_MHz": 11.2, "highest_NQR_line_MHz": 5.6}, "S": {"Vzz_1e21_V_per_m2": -6.28, "asymmetry": 0.43, "isotope": "33S", "quadrupole_coupling_size_MHz": 10.5, "highest_NQR_line_MHz": 5.43}}}, "structure": {"origin_choice": 2, "cell": {"a": 7.594, "c": 12.113}, "sites": [["Bi", "4e", 0.25, 0.25, 0.1201], ["Ga", "4c", 0.25, 0.75, 0.75], ["Ga", "4d", 0.25, 0.75, 0], ["S", "16k", 0.0891, 0.5903, 0.6252]], "relaxed_in": "r²SCAN", "starting_structure": "a calculated one from the Materials Project"}, "ground_state": {"method": "r²SCAN", "program": "dft", "energy_above_hull_meV_per_atom": 0, "magnetic_order": "none"}, "notes_on_the_results": {"notes": ["By Löwdin's projections, Bi's p orbital along the axis of Vzz holds 1.04 electrons, and the two across it 0.67 each on average. These counts move charge from anions to cations, so they compare only between sites with like neighbours, and to about 0.03 electron. In our tests such counts followed large changes of a gradient, but not always those of about 10%."]}, "run_times": {"this_property": ["r²SCAN single point with electric field gradients (28 atoms, 75 k-points, 800 eV cutoff): 32 s on 16 vCPUs (AMD EPYC).", "r²SCAN single point (28 atoms, 75 k-points): 14 s on 16 vCPUs (AMD EPYC).", "Together these used 12 vCPU-minutes."]}}